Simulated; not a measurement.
{"formula": "ScCuGa5", "space_group": "P4/mmm", "property": "Bader charges", "method": {"name": "r²SCAN, with Bader's analysis of the density", "program": "our DFT code", "known_error": "In our tests on over 100 crystals, our DFT code's and VASP's mean charges of an element differed by 0.01 e in the median, and by about 0.3 e at most, in perchlorates, where our DFT code's match a calculation with all the electrons."}, "notes": ["Sites are numbered by element in the order of the structure's list, and are given only where an element's atoms differ by 0.05 e or more.", "A Bader charge is not an oxidation state: in a salt it's usually smaller, and in an alloy it also counts how the atoms share the space.", "Our own script averages the atoms' charges, and gives any maximum of the density on a bond between two like atoms of a non-metal or metalloid to those atoms.", "Electrons between the atoms, as in an electride, count as an atom's unless the density has a maximum there."], "values": {"mean_charges_e": {"Sc": 1.43, "Cu": -0.37, "Ga": -0.21}, "charges_of_unlike_sites_e": {"Ga1": -0.38, "Ga2": -0.17}, "mean_basin_volumes_Å3": {"Sc": 11.3, "Cu": 13.8, "Ga": 18.3}}, "structure": {"cell": {"a": 4.219, "c": 6.547}, "sites": [["Sc", "1a", 0, 0, 0], ["Cu", "1b", 0, 0, 0.5], ["Ga", "1c", 0.5, 0.5, 0], ["Ga", "4i", 0, 0.5, 0.2956]], "relaxed_in": "r²SCAN", "starting_structure": "a calculated one from the Alexandria database"}, "ground_state": {"method": "r²SCAN", "program": "our DFT code", "energy_above_hull_meV_per_atom": 30, "magnetic_order": "none"}, "run_times": {"this_property": ["Our DFT code, r²SCAN single point with Bader charges (7 atoms, 720 k-points): 23 s on 4 vCPUs (AMD EPYC)."]}}